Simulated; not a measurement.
{"material": "WGe₂ on 3C-SiC(110)", "family": "contacts to silicon carbide", "design": {"semiconductor": "3C-SiC", "face": "(110)", "contact": "WGe2"}, "name": "WGe₂ on 3C-SiC(110)", "semiconductor": "3C-SiC", "semiconductor_face": "(110)", "contact": "WGe2", "contact_structure": "MoSi₂ type", "contact_space_group": "I4/mmm", "spin": "none, so any magnetic order is left out", "terminating_element": null, "segregated_element": null, "method": "Periodic cells of alternating semiconductor and contact, each with two interfaces and its own orientation of the contact, which takes the strain. The learned potential PET-MAD chose each cell's endings and arrangement. Our DFT code then relaxed all but the semiconductor's middle in r²SCAN (PAW, 480 eV). A barrier joins r²SCAN's Fermi level to the bulk's HSE06 band edges through the electrostatic potential in that middle, with spin–orbit coupling in the valence edge. It and the interface energy are means of the cell's two interfaces. The interface energy is against the bulk semiconductor and the strained contact, whose strain energy is the learned potential's, at the chemical potentials given, which are in the middle of any range that is left free, and against the pure element for any added atoms. That with no reservoir has each cell at the potentials that favour it least, of those that the two crystals allow. A relaxation has settled once its forces are under 0.12 eV/Å and the next step promises under 0.03 eV, or once they are under 0.35 eV/Å and two steps have gained under 0.03 eV.", "check_against_measurements": {"summary": "This method failed its comparison with measurements on such contacts. Against 8 published barriers of cleanly laid or reacted contacts on bare 6H-SiC, it was 0.39 eV off (root mean square), and 0.18 eV too high on average. Seven more, on oxygen-covered 3C-SiC, were 0.71 eV too low. Over all 15, the difference between two contacts was 0.51 eV off, which is worse than the 0.41 eV of predicting none, and had the right sign in only 12 of 23 pairs that differ by 0.2 eV or more. Most compounds, and interface energies, are unchecked. The calculated gaps are 0.11 to 0.14 eV under the measured ones in Hara's thesis (Kyoto University). So these values are this method's, and aren't known to be a real contact's.", "properties": {}}, "notes": ["with one cell, the barrier is that of the arrangement found, and another search could give a different one", "every interface is clean and at 0 K; the search lets the outer 3 to 4 Å of each crystal mix, which for a reactive metal can take up most or all of the contact, as that may be only 11 Å thick", "the search is short and can miss the lowest arrangement, and the barriers have no image lowering or band bending", "the k-mesh is shifted to leave out the zone's centre, so states at a band's very edge aren't sampled; a negative barrier means that the Fermi level lies in the band, and its size is rough", "VASP supplied the band edges' small steps from the k-mesh to the true extrema, and the spin–orbit shift"], "electron_barrier_eV": 0.5, "hole_barrier_eV": 1.72, "hse06_band_gap_eV": 2.22, "interface_energy_J_per_m2": 2.58, "interface_energy_with_no_reservoir_J_per_m2": 2.58, "values_are": "means over the cells", "cells_without_a_result": 0, "barrier_standard_error_eV": 0.27, "barrier_standard_error_is": "from the 0.27 eV by which such a contact's cells usually scatter", "chemical_potentials_against_the_elements_eV": {"Si": -0.36, "C": -0.36, "W": 0.13, "Ge": 0.13}, "cells": [{"contact_face": "(001)", "contact_strains_percent": [3.6, -2.3], "area_angstrom2": 67.0, "formula": "C70Ge48Si70W18", "electron_barrier_eV": 0.5, "hole_barrier_eV": 1.72, "interface_energy_J_per_m2": 2.58, "rough_electron_barriers_at_the_semiconductors_upper_and_lower_faces_from_the_field_in_its_middle_eV": [0.67, 0.34], "k_mesh": [4, 4, 1], "largest_force_eV_per_angstrom": 0.103, "relaxation_settled": true, "thickest_mixed_layer_angstrom": 0.0, "contact_atoms": 66, "contact_atoms_over_3.6_angstrom_from_the_semiconductors": 54, "structure_from_the_learned_potential": {"lattice_angstrom": [[-6.157, 4.354, 0.0], [-3.079, -8.707, 0.0], [0.19, -5.37, 38.773]], "species": ["W", "W", "W", "W", "W", "W", "Ge", "Ge", "Ge", "Ge", "Ge", "Ge", "Ge", "Ge", "Ge", "Ge", "Ge", "Ge", "C", "Si", "C", "C", "C", "Si", "Si", "Si", "Si", "C", "Si", "C", "C", "Si", "Si", "Si", "C", "C", "Si", "C", "C", "C", "Si", "C", "Si", "C", "C", "Si", "Si", "Si", "Si", "C", "Si", "C", "Si", "C", "Si", "C", "Si", "C", "Si", "C", "Si", "C", "Si", "C", "Si", "C", "Si", "C", "Si", "C", "Si", "C", "Si", "C", "Si", "C", "Si", "C", "Si", "C", "Si", "C", "Si", "C", "Si", "C", "Si", "C", "Si", "C", "Si", "C", "Si", "C", "Si", "C", "Si", "C", "Si", "C", "Si", "C", "Si", "C", "Si", "C", "Si", "C", "Si", "C", "Si", "C", "Si", "C", "Si", "C", "Si", "C", "Si", "C", "Si", "C", "Si", "C", "Si", "C", "Si", "C", "Si", "Si", "Si", "C", "C", "Si", "Si", "C", "C", "C", "C", "C", "Si", "C", "Si", "Si", "C", "Si", "Si", "C", "Si", "C", "Si", "Si", "C", "C", "Si", "Si", "C", "C", "Ge", "Ge", "Ge", "Ge", "Ge", "Ge", "Ge", "Ge", "Ge", "Ge", "Ge", "Ge", "W", "W", "W", "W", "W", "W", "Ge", "Ge", "Ge", "Ge", "Ge", "Ge", "Ge", "Ge", "Ge", "Ge", "Ge", "Ge", "W", "W", "W", "W", "W", "W", "Ge", "Ge", "Ge", "Ge", "Ge", "Ge", "Ge", "Ge", "Ge", "Ge", "Ge", "Ge"], "cartesian_positions_angstrom": [[-2.92, -6.264, -15.306], [-2.933, 0.967, -15.285], [-4.481, -3.387, -15.278], [-1.366, -1.911, -15.257], [-7.551, -4.821, -15.271], [-6.012, -0.445, -15.073], [-3.67, -1.256, -13.931], [-6.858, -2.732, -13.856], [-5.2, -5.607, -13.885], [-0.656, 0.248, -13.842], [-2.233, -4.053, -13.801], [-5.118, 1.806, -13.787], [-6.173, -0.734, -12.336], [-4.367, -6.976, -11.913], [-1.534, -2.42, -11.858], [-3.977, -1.802, -11.448], [-8.245, -1.87, -11.43], [-4.705, 2.673, -11.388], [-4.554, -3.32, -10.118], [-6.21, -4.313, -10.119], [-1.56, 0.939, -10.08], [-4.618, 1.18, -9.983], [-7.735, -3.214, -9.984], [-3.177, -0.016, -9.986], [-6.101, 4.282, -9.987], [-2.994, -4.395, -9.978], [-6.142, 0.135, -9.976], [-1.541, -3.258, -9.957], [-4.628, -6.556, -8.534], [-6.143, -5.414, -8.527], [-6.138, -1.093, -8.527], [-4.614, -2.213, -8.504], [-1.548, -2.161, -8.456], [-7.694, -2.171, -8.452], [-3.091, -5.47, -8.449], [-3.101, -1.096, -8.448], [-4.606, 2.204, -8.428], [-6.158, 3.259, -8.422], [-4.629, -7.616, -6.956], [-4.618, -3.269, -6.943], [-6.148, -4.352, -6.945], [-1.543, -3.276, -6.932], [-6.15, 0.002, -6.94], [-7.686, -3.264, -6.924], [-4.613, 1.093, -6.917], [-3.086, -4.362, -6.921], [-3.085, -0.002, -6.917], [-3.081, -8.692, -6.915], [-4.617, -2.178, -5.392], [-6.157, -5.44, -5.401], [-4.619, 2.182, -5.38], [-6.154, -1.088, -5.4], [-1.538, -2.181, -5.386], [-3.08, -5.448, -5.386], [-4.622, -6.531, -5.397], [-3.077, -1.093, -5.386], [-7.692, -2.177, -5.384], [-6.16, 3.269, -5.386], [-3.079, 0.0, -3.848], [-4.618, -3.265, -3.848], [-6.157, -4.354, -3.848], [-4.618, 1.088, -3.848], [0.0, 0.0, -3.848], [-1.539, -3.265, -3.848], [-3.079, -4.354, -3.848], [-1.539, 1.088, -3.848], [-6.157, 0.0, -3.848], [-7.696, -3.265, -3.848], [-4.618, -6.531, -2.309], [-3.079, -1.088, -2.309], [-4.618, -2.177, -2.309], [-6.157, -5.442, -2.309], [-7.696, -2.177, -2.309], [-6.157, 3.265, -2.309], [-1.539, -2.177, -2.309], [-3.079, -5.442, -2.309], [-4.618, 2.177, -2.309], [-6.157, -1.088, -2.309], [-3.079, -4.354, -0.77], [-1.539, 1.088, -0.77], [-3.079, 0.0, -0.77], [-4.618, -3.265, -0.77], [-6.157, 0.0, -0.77], [-7.696, -3.265, -0.77], [0.0, 0.0, -0.77], [-1.539, -3.265, -0.77], [-6.157, -4.354, -0.77], [-4.618, 1.088, -0.77], [-1.539, -2.177, 0.77], [-3.079, -5.442, 0.77], [-4.618, -6.531, 0.77], [-3.079, -1.088, 0.77], [-4.618, 2.177, 0.77], [-6.157, -1.088, 0.77], [-7.696, -2.177, 0.77], [-6.157, 3.265, 0.77], [-4.618, -2.177, 0.77], [-6.157, -5.442, 0.77], [0.0, 0.0, 2.309], [-1.539, -3.265, 2.309], [-3.079, -4.354, 2.309], [-1.539, 1.088, 2.309], [-6.157, -4.354, 2.309], [-4.618, 1.088, 2.309], [-6.157, 0.0, 2.309], [-7.696, -3.265, 2.309], [-3.079, 0.0, 2.309], [-4.618, -3.265, 2.309], [-7.696, -2.177, 3.848], [-6.157, 3.265, 3.848], [-1.539, -2.177, 3.848], [-3.079, -5.442, 3.848], [-4.618, -2.177, 3.848], [-6.157, -5.442, 3.848], [-4.618, 2.177, 3.848], [-6.157, -1.088, 3.848], [-4.618, -6.531, 3.848], [-3.079, -1.088, 3.848], [-6.16, 0.002, 5.394], [-7.693, -3.266, 5.387], [0.002, -0.001, 5.386], [-1.544, -3.266, 5.398], [-3.077, 0.001, 5.386], [-4.621, -3.266, 5.386], [-6.155, -4.358, 5.387], [-4.618, 1.085, 5.386], [-3.081, -4.357, 5.397], [-1.534, 1.086, 5.388], [-4.621, -2.169, 6.92], [-4.62, 2.175, 6.922], [-7.688, -2.175, 6.928], [-6.159, 3.251, 6.918], [-6.148, -5.462, 6.922], [-4.608, -6.544, 6.934], [-1.549, -2.174, 6.938], [-3.088, -1.087, 6.926], [-3.071, -5.443, 6.95], [-6.161, -1.067, 6.953], [-7.675, -3.31, 8.43], [-4.602, -3.274, 8.436], [-6.123, -4.372, 8.452], [-1.544, 1.028, 8.458], [-9.212, -4.385, 8.458], [-3.118, 0.0, 8.463], [-4.629, 1.116, 8.484], [-3.07, -4.354, 8.51], [-6.184, 0.029, 8.518], [-1.557, -3.214, 8.531], [-4.683, -2.208, 9.974], [-3.076, -5.543, 9.973], [-7.728, -2.265, 9.981], [-4.595, -6.616, 9.999], [-6.22, -1.157, 9.991], [-6.065, -5.41, 10.021], [-4.525, 2.232, 10.03], [-1.571, -2.005, 10.028], [-3.187, -1.034, 10.045], [-6.09, 3.287, 10.056], [-3.606, 0.45, 11.486], [-5.59, -3.947, 11.481], [-8.976, -3.933, 11.483], [-5.955, -0.259, 11.757], [-3.347, -4.888, 11.863], [-1.686, -3.172, 12.002], [-8.277, -4.955, 13.897], [-3.491, -6.463, 13.986], [-3.458, 0.666, 14.018], [-5.242, -3.662, 14.042], [-6.484, -0.896, 14.096], [-1.958, -2.165, 14.145], [-5.817, -5.843, 15.448], [-5.8, 1.406, 15.454], [-1.205, -0.023, 15.468], [-4.242, -1.508, 15.486], [-7.406, -2.924, 15.487], [-2.714, -4.366, 15.53], [-3.509, 0.684, 16.729], [-1.936, -2.195, 16.777], [-6.59, -0.744, 16.749], [-5.042, -3.668, 16.735], [-3.538, -6.553, 16.717], [-8.117, -5.125, 16.681], [-5.797, 1.423, 18.149], [-4.275, -1.488, 18.159], [-2.735, -4.393, 18.16], [-7.364, -2.94, 18.156], [-5.822, -5.834, 18.147], [-1.182, -0.023, 18.153], [-1.965, -2.206, 19.497], [-6.583, -0.758, 19.492], [-5.053, -3.663, 19.502], [-3.519, -6.561, 19.504], [-8.119, -5.11, 19.495], [-3.501, 0.699, 19.498], [-5.813, 1.421, 20.822], [-4.277, -1.482, 20.828], [-2.739, -4.386, 20.825], [-7.349, -2.933, 20.837], [-5.816, -5.832, 20.83], [-1.194, -0.041, 20.827], [-1.986, -2.215, 22.226], [-6.57, -0.755, 22.246], [-5.058, -3.682, 22.274], [-3.504, -6.577, 22.226], [-8.118, -5.103, 22.273], [-3.486, 0.727, 22.26]]}, "structure_relaxed_in_r2scan": {"lattice_angstrom": [[-6.157, 4.354, 0.0], [-3.079, -8.707, 0.0], [0.261, -5.508, 38.898]], "species": ["W", "W", "W", "W", "W", "W", "Ge", "Ge", "Ge", "Ge", "Ge", "Ge", "Ge", "Ge", "Ge", "Ge", "Ge", "Ge", "C", "Si", "C", "C", "C", "Si", "Si", "Si", "Si", "C", "Si", "C", "C", "Si", "Si", "Si", "C", "C", "Si", "C", "C", "C", "Si", "C", "Si", "C", "C", "Si", "Si", "Si", "Si", "C", "Si", "C", "Si", "C", "Si", "C", "Si", "C", "Si", "C", "Si", "C", "Si", "C", "Si", "C", "Si", "C", "Si", "C", "Si", "C", "Si", "C", "Si", "C", "Si", "C", "Si", "C", "Si", "C", "Si", "C", "Si", "C", "Si", "C", "Si", "C", "Si", "C", "Si", "C", "Si", "C", "Si", "C", "Si", "C", "Si", "C", "Si", "C", "Si", "C", "Si", "C", "Si", "C", "Si", "C", "Si", "C", "Si", "C", "Si", "C", "Si", "C", "Si", "C", "Si", "C", "Si", "C", "Si", "C", "Si", "Si", "Si", "C", "C", "Si", "Si", "C", "C", "C", "C", "C", "Si", "C", "Si", "Si", "C", "Si", "Si", "C", "Si", "C", "Si", "Si", "C", "C", "Si", "Si", "C", "C", "Ge", "Ge", "Ge", "Ge", "Ge", "Ge", "Ge", "Ge", "Ge", "Ge", "Ge", "Ge", "W", "W", "W", "W", "W", "W", "Ge", "Ge", "Ge", "Ge", "Ge", "Ge", "Ge", "Ge", "Ge", "Ge", "Ge", "Ge", "W", "W", "W", "W", "W", "W", "Ge", "Ge", "Ge", "Ge", "Ge", "Ge", "Ge", "Ge", "Ge", "Ge", "Ge", "Ge"], "cartesian_positions_angstrom": [[-2.956, -6.267, -15.274], [-2.94, 0.94, -15.264], [-4.359, -3.418, -15.316], [-1.274, -1.93, -15.203], [-7.45, -4.799, -15.131], [-6.035, -0.492, -14.995], [-3.686, -1.294, -13.984], [-7.11, -2.648, -13.709], [-5.209, -5.6, -13.859], [-0.618, 0.247, -13.83], [-2.178, -4.092, -13.796], [-5.073, 1.79, -13.714], [-6.061, -0.69, -12.325], [-4.396, -7.008, -11.921], [-1.576, -2.444, -11.905], [-3.968, -1.828, -11.446], [-8.269, -1.892, -11.44], [-4.66, 2.669, -11.347], [-4.553, -3.323, -10.116], [-6.223, -4.312, -10.106], [-1.567, 0.918, -10.078], [-4.616, 1.175, -9.966], [-7.742, -3.209, -9.978], [-3.184, -0.032, -9.972], [-6.093, 4.286, -9.979], [-2.988, -4.392, -9.982], [-6.144, 0.131, -9.987], [-1.533, -3.24, -9.982], [-4.632, -6.561, -8.531], [-6.145, -5.416, -8.513], [-6.138, -1.094, -8.527], [-4.613, -2.217, -8.499], [-1.548, -2.156, -8.462], [-7.694, -2.17, -8.453], [-3.092, -5.47, -8.452], [-3.102, -1.103, -8.429], [-4.607, 2.199, -8.422], [-6.157, 3.258, -8.418], [-4.63, -7.618, -6.952], [-4.62, -3.272, -6.937], [-6.149, -4.355, -6.941], [-1.543, -3.278, -6.939], [-6.148, 0.001, -6.945], [-7.687, -3.264, -6.922], [-4.611, 1.091, -6.909], [-3.088, -4.364, -6.925], [-3.085, -0.007, -6.911], [-3.082, -8.693, -6.917], [-4.617, -2.178, -5.392], [-6.158, -5.441, -5.395], [-4.619, 2.181, -5.378], [-6.154, -1.088, -5.4], [-1.538, -2.183, -5.39], [-3.08, -5.446, -5.386], [-4.622, -6.531, -5.397], [-3.076, -1.094, -5.38], [-7.693, -2.178, -5.385], [-6.16, 3.268, -5.385], [-3.079, 0.0, -3.848], [-4.618, -3.265, -3.848], [-6.157, -4.354, -3.848], [-4.618, 1.088, -3.848], [0.0, 0.0, -3.848], [-1.539, -3.265, -3.848], [-3.079, -4.354, -3.848], [-1.539, 1.088, -3.848], [-6.157, 0.0, -3.848], [-7.696, -3.265, -3.848], [-4.618, -6.531, -2.309], [-3.079, -1.088, -2.309], [-4.618, -2.177, -2.309], [-6.157, -5.442, -2.309], [-7.696, -2.177, -2.309], [-6.157, 3.265, -2.309], [-1.539, -2.177, -2.309], [-3.079, -5.442, -2.309], [-4.618, 2.177, -2.309], [-6.157, -1.088, -2.309], [-3.079, -4.354, -0.77], [-1.539, 1.088, -0.77], [-3.079, 0.0, -0.77], [-4.618, -3.265, -0.77], [-6.157, 0.0, -0.77], [-7.696, -3.265, -0.77], [0.0, 0.0, -0.77], [-1.539, -3.265, -0.77], [-6.157, -4.354, -0.77], [-4.618, 1.088, -0.77], [-1.539, -2.177, 0.77], [-3.079, -5.442, 0.77], [-4.618, -6.531, 0.77], [-3.079, -1.088, 0.77], [-4.618, 2.177, 0.77], [-6.157, -1.088, 0.77], [-7.696, -2.177, 0.77], [-6.157, 3.265, 0.77], [-4.618, -2.177, 0.77], [-6.157, -5.442, 0.77], [0.0, 0.0, 2.309], [-1.539, -3.265, 2.309], [-3.079, -4.354, 2.309], [-1.539, 1.088, 2.309], [-6.157, -4.354, 2.309], [-4.618, 1.088, 2.309], [-6.157, 0.0, 2.309], [-7.696, -3.265, 2.309], [-3.079, 0.0, 2.309], [-4.618, -3.265, 2.309], [-7.696, -2.177, 3.848], [-6.157, 3.265, 3.848], [-1.539, -2.177, 3.848], [-3.079, -5.442, 3.848], [-4.618, -2.177, 3.848], [-6.157, -5.442, 3.848], [-4.618, 2.177, 3.848], [-6.157, -1.088, 3.848], [-4.618, -6.531, 3.848], [-3.079, -1.088, 3.848], [-6.168, 0.013, 5.396], [-7.698, -3.254, 5.383], [-0.002, 0.01, 5.375], [-1.553, -3.255, 5.394], [-3.085, 0.01, 5.385], [-4.631, -3.254, 5.387], [-6.163, -4.349, 5.383], [-4.624, 1.093, 5.387], [-3.089, -4.346, 5.39], [-1.541, 1.093, 5.378], [-4.64, -2.14, 6.917], [-4.634, 2.187, 6.925], [-7.7, -2.155, 6.922], [-6.168, 3.265, 6.895], [-6.164, -5.446, 6.914], [-4.625, -6.528, 6.918], [-1.56, -2.148, 6.928], [-3.104, -1.066, 6.927], [-3.086, -5.423, 6.934], [-6.177, -1.042, 6.959], [-7.696, -3.283, 8.417], [-4.634, -3.238, 8.428], [-6.144, -4.349, 8.439], [-1.561, 1.05, 8.428], [-9.225, -4.365, 8.415], [-3.143, 0.024, 8.473], [-4.649, 1.145, 8.498], [-3.088, -4.29, 8.466], [-6.21, 0.064, 8.533], [-1.573, -3.172, 8.51], [-4.742, -2.172, 9.96], [-3.091, -5.433, 9.912], [-7.786, -2.214, 9.96], [-4.561, -6.56, 9.945], [-6.265, -1.13, 10.015], [-6.064, -5.401, 10.004], [-4.534, 2.257, 10.056], [-1.59, -1.971, 10.02], [-3.23, -1.014, 10.066], [-6.12, 3.338, 10.025], [-3.744, 0.41, 11.564], [-5.636, -4.016, 11.439], [-9.254, -3.762, 11.253], [-6.028, -0.326, 11.848], [-3.32, -4.667, 11.743], [-1.593, -3.06, 12.022], [-8.992, -4.084, 13.621], [-3.522, -5.951, 13.853], [-3.372, 0.623, 14.098], [-6.545, -4.596, 13.629], [-6.248, -1.201, 14.156], [-1.835, -2.4, 14.271], [-5.643, -6.066, 15.533], [-5.734, 1.118, 15.649], [-1.217, -0.274, 15.614], [-4.058, -1.581, 15.654], [-7.262, -3.061, 15.589], [-2.443, -4.519, 15.675], [-3.387, 0.545, 16.899], [-1.794, -2.365, 16.969], [-6.418, -0.967, 16.921], [-4.888, -3.811, 16.652], [-3.385, -6.738, 16.735], [-8.008, -5.339, 16.651], [-5.665, 1.265, 18.304], [-4.151, -1.67, 18.32], [-2.644, -4.584, 18.3], [-7.221, -3.145, 18.274], [-5.689, -5.954, 18.263], [-1.024, -0.173, 18.29], [-1.849, -2.37, 19.647], [-6.467, -0.924, 19.656], [-4.914, -3.82, 19.639], [-3.382, -6.737, 19.631], [-7.971, -5.286, 19.604], [-3.389, 0.54, 19.67], [-5.674, 1.256, 20.962], [-4.171, -1.625, 20.991], [-2.617, -4.54, 20.953], [-7.233, -3.093, 20.96], [-5.687, -5.996, 20.946], [-1.09, -0.207, 20.944], [-1.884, -2.385, 22.37], [-6.477, -0.897, 22.402], [-4.935, -3.83, 22.433], [-3.359, -6.748, 22.336], [-8.009, -5.258, 22.39], [-3.356, 0.568, 22.463]]}}], "run_times": ["structure search with the learned potential PET-MAD (206 atoms): 632 s on 16 vCPUs (Intel Xeon).", "r²SCAN relaxation in our DFT code (206 atoms): 626 s on 16 vCPUs (Intel Xeon).", "r²SCAN single point in our DFT code (206 atoms): 917 s on 16 vCPUs (AMD EPYC)."]}